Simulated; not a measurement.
{"formula": "Ta5W4Pt", "space_group": "P4/mmm", "property": "Bader charges", "method": {"name": "r²SCAN, with Bader's analysis of the density", "program": "our DFT code", "known_error": "In our tests on over 100 crystals, our DFT code's and VASP's mean charges of an element differed by 0.01 e in the median, and by about 0.3 e at most, in perchlorates, where our DFT code's match a calculation with all the electrons."}, "notes": ["Sites are numbered by element in the order of the structure's list, and are given only where an element's atoms differ by 0.05 e or more.", "A Bader charge is not an oxidation state: in a salt it's usually smaller, and in an alloy it also counts how the atoms share the space.", "Our own script averages the atoms' charges, and gives any maximum of the density on a bond between two like atoms of a non-metal or metalloid to those atoms.", "Electrons between the atoms, as in an electride, count as an atom's unless the density has a maximum there.", "The values leave out spin–orbit coupling."], "values": {"mean_charges_e": {"Ta": 0.86, "W": -0.69, "Pt": -1.52}, "charges_of_unlike_sites_e": {"Ta1": 0.71, "Ta2": 0.75, "Ta3": 1.05}, "mean_basin_volumes_Å3": {"Ta": 14.4, "W": 18.8, "Pt": 20.7}}, "structure": {"cell": {"a": 3.249, "c": 15.94}, "sites": [["Ta", "1a", 0, 0, 0], ["Ta", "2g", 0, 0, 0.2016], ["Ta", "2g", 0, 0, 0.3979], ["W", "2h", 0.5, 0.5, 0.1004], ["W", "2h", 0.5, 0.5, 0.3034], ["Pt", "1d", 0.5, 0.5, 0.5]], "relaxed_in": "r²SCAN", "starting_structure": "a calculated one from the Alexandria database"}, "ground_state": {"method": "r²SCAN", "program": "our DFT code", "energy_above_hull_meV_per_atom": 59, "magnetic_order": "none"}, "run_times": {"this_property": ["Our DFT code, r²SCAN single point with Bader charges (10 atoms, 512 k-points): 53 s on 4 vCPUs (AMD EPYC)."]}}